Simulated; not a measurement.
{"series": "recombinative desorption, as the site changes (reaction: I* + H* → HI(g); crystal: Ge; face: (110); cover of the other sites: H)", "what_changes": "the site", "about": "These values are gathered from the members' own records, and the series may have further members that aren't given here. A pair of members is compared in the methods that have both. The methods disagree on it if two put it in opposite orders, each by more than any stated margin, and it's otherwise too close to tell if one is within that margin. Signs are counted likewise. A percentage is null where the mean size is within the margin. Agreement between methods doesn't show that they're right.", "quantities": [{"quantity": "the largest rise on the whole way from the reactants to the products, any desorption included, in eV", "methods_and_checks": [{"for": ["at two bonded surface atoms (Ge–I and Ge–H)"], "about": "Plane-wave PAW DFT on slabs in the DFT code, with no zero-point terms. A learned potential proposed the structures, r²SCAN+rVV10 converged them, and any other method is a single point on those. This sort of step missed our check against measurements. Against 6 measured barriers to the desorption of H₂ from Si, Ge and diamond, and of HCl and HBr from Ge, with zero-point terms added and the lowest of our mechanisms for each, r²SCAN+rVV10 was off by 0.33 eV on average (15% of their mean size), and too high in 4. On the same structures the error was 0.34 eV (15%) in HSE06-D3(BJ), 0.43 eV (19%) in rev-vdW-DF2, 0.49 eV (21%) in RPBE. Of 8 differences over 0.3 eV between those cases, r²SCAN+rVV10 had the right sign in 8, and was off by 0.63 eV (39%) on average. Most of the references rest on desorption peaks with an assumed prefactor, and are uncertain by about 15%. The largest misses, on diamond, are each for one mechanism. RPBE has no dispersion term, so can put a state that dispersion binds, as it does a large adsorbed molecule, far too high. The methods' agreement is therefore also counted without it. A value “on a cluster” is a hybrid's on the slab, corrected to the named method on a cluster that is cut from it, and so isn't independent of that hybrid's."}, {"for": ["at two top atoms that face each other across a trough (Ge–I and Ge–H)"], "about": "Plane-wave PAW DFT on slabs in the DFT code, with no zero-point terms. A learned potential proposed the structures, r²SCAN+rVV10 converged them, and any other method is a single point on those. This sort of step missed our check against measurements. Against 6 measured barriers to the desorption of H₂ from Si, Ge and diamond, and of HCl and HBr from Ge, with zero-point terms added and the lowest of our mechanisms for each, r²SCAN+rVV10 was off by 0.33 eV on average (15% of their mean size), and too high in 4. On the same structures the error was 0.34 eV (15%) in HSE06-D3(BJ), 0.43 eV (19%) in rev-vdW-DF2, 0.49 eV (21%) in RPBE. Of 8 differences over 0.3 eV between those cases, r²SCAN+rVV10 had the right sign in 8, and was off by 0.63 eV (39%) on average. Most of the references rest on desorption peaks with an assumed prefactor, and are uncertain by about 15%. The largest misses, on diamond, are each for one mechanism. RPBE has no dispersion term, so can put a state that dispersion binds, as it does a large adsorbed molecule, far too high. The methods' agreement is therefore also counted without it."}], "members": [{"member": "at two bonded surface atoms (Ge–I and Ge–H)", "r²SCAN+rVV10": 2.4, "CCSD(T) on a cluster": 2.5, "HSE06-D3(BJ)": 2.52, "rev-vdW-DF2": 1.96, "RPBE": 1.68, "ωB97M-V on a cluster": 2.52}, {"member": "at two top atoms that face each other across a trough (Ge–I and Ge–H)", "note": "No saddle was found.", "r²SCAN+rVV10": 2.66, "HSE06-D3(BJ)": 2.85, "rev-vdW-DF2": 2.41, "RPBE": 1.92}], "agreement": {"margin": 0.03, "all methods but CCSD(T) on a cluster and RPBE and ωB97M-V on a cluster": {"on_each_member's_sign": {"agree": 2, "disagree": 0}, "on_each_pair's_order": {"agree": 1, "disagree": 0}}, "all methods": {"on_each_member's_sign": {"agree": 2, "disagree": 0}, "on_each_pair's_order": {"agree": 1, "disagree": 0}}, "HSE06-D3(BJ) against r²SCAN+rVV10": {"on_each_member's_sign": {"agree": 2, "disagree": 0}, "on_each_pair's_order": {"agree": 1, "disagree": 0}, "mean_difference": 0.155, "mean_absolute_difference_as_percent_of_the_mean_size": 6.1, "mean_absolute_difference_in_changes_between_members_as_percent_of_their_mean_size": 26.9}, "rev-vdW-DF2 against r²SCAN+rVV10": {"on_each_member's_sign": {"agree": 2, "disagree": 0}, "on_each_pair's_order": {"agree": 1, "disagree": 0}, "mean_difference": -0.345, "mean_absolute_difference_as_percent_of_the_mean_size": 13.6, "mean_absolute_difference_in_changes_between_members_as_percent_of_their_mean_size": 73.1}, "RPBE against r²SCAN+rVV10": {"on_each_member's_sign": {"agree": 2, "disagree": 0}, "on_each_pair's_order": {"agree": 1, "disagree": 0}, "mean_difference": -0.73, "mean_absolute_difference_as_percent_of_the_mean_size": 28.9, "mean_absolute_difference_in_changes_between_members_as_percent_of_their_mean_size": 7.7}}}, {"quantity": "the reaction energy, in eV", "methods_and_checks": [{"for": ["at two bonded surface atoms (Ge–I and Ge–H)"], "about": "Plane-wave PAW DFT on slabs in the DFT code, with no zero-point terms. A learned potential proposed the structures, r²SCAN+rVV10 converged them, and any other method is a single point on those. This sort of step missed our check against measurements. Against 6 measured barriers to the desorption of H₂ from Si, Ge and diamond, and of HCl and HBr from Ge, with zero-point terms added and the lowest of our mechanisms for each, r²SCAN+rVV10 was off by 0.33 eV on average (15% of their mean size), and too high in 4. On the same structures the error was 0.34 eV (15%) in HSE06-D3(BJ), 0.43 eV (19%) in rev-vdW-DF2, 0.49 eV (21%) in RPBE. Of 8 differences over 0.3 eV between those cases, r²SCAN+rVV10 had the right sign in 8, and was off by 0.63 eV (39%) on average. Most of the references rest on desorption peaks with an assumed prefactor, and are uncertain by about 15%. The largest misses, on diamond, are each for one mechanism. RPBE has no dispersion term, so can put a state that dispersion binds, as it does a large adsorbed molecule, far too high. The methods' agreement is therefore also counted without it. A value “on a cluster” is a hybrid's on the slab, corrected to the named method on a cluster that is cut from it, and so isn't independent of that hybrid's."}, {"for": ["at two top atoms that face each other across a trough (Ge–I and Ge–H)"], "about": "Plane-wave PAW DFT on slabs in the DFT code, with no zero-point terms. A learned potential proposed the structures, r²SCAN+rVV10 converged them, and any other method is a single point on those. This sort of step missed our check against measurements. Against 6 measured barriers to the desorption of H₂ from Si, Ge and diamond, and of HCl and HBr from Ge, with zero-point terms added and the lowest of our mechanisms for each, r²SCAN+rVV10 was off by 0.33 eV on average (15% of their mean size), and too high in 4. On the same structures the error was 0.34 eV (15%) in HSE06-D3(BJ), 0.43 eV (19%) in rev-vdW-DF2, 0.49 eV (21%) in RPBE. Of 8 differences over 0.3 eV between those cases, r²SCAN+rVV10 had the right sign in 8, and was off by 0.63 eV (39%) on average. Most of the references rest on desorption peaks with an assumed prefactor, and are uncertain by about 15%. The largest misses, on diamond, are each for one mechanism. RPBE has no dispersion term, so can put a state that dispersion binds, as it does a large adsorbed molecule, far too high. The methods' agreement is therefore also counted without it."}], "members": [{"member": "at two bonded surface atoms (Ge–I and Ge–H)", "r²SCAN+rVV10": 2.4, "CCSD(T) on a cluster": 2.5, "HSE06-D3(BJ)": 2.52, "rev-vdW-DF2": 1.96, "RPBE": 1.49, "ωB97M-V on a cluster": 2.52}, {"member": "at two top atoms that face each other across a trough (Ge–I and Ge–H)", "r²SCAN+rVV10": 2.66, "HSE06-D3(BJ)": 2.85, "rev-vdW-DF2": 2.41, "RPBE": 1.92}], "agreement": {"margin": 0.03, "all methods but CCSD(T) on a cluster and RPBE and ωB97M-V on a cluster": {"on_each_member's_sign": {"agree": 2, "disagree": 0}, "on_each_pair's_order": {"agree": 1, "disagree": 0}}, "all methods": {"on_each_member's_sign": {"agree": 2, "disagree": 0}, "on_each_pair's_order": {"agree": 1, "disagree": 0}}, "HSE06-D3(BJ) against r²SCAN+rVV10": {"on_each_member's_sign": {"agree": 2, "disagree": 0}, "on_each_pair's_order": {"agree": 1, "disagree": 0}, "mean_difference": 0.155, "mean_absolute_difference_as_percent_of_the_mean_size": 6.1, "mean_absolute_difference_in_changes_between_members_as_percent_of_their_mean_size": 26.9}, "rev-vdW-DF2 against r²SCAN+rVV10": {"on_each_member's_sign": {"agree": 2, "disagree": 0}, "on_each_pair's_order": {"agree": 1, "disagree": 0}, "mean_difference": -0.345, "mean_absolute_difference_as_percent_of_the_mean_size": 13.6, "mean_absolute_difference_in_changes_between_members_as_percent_of_their_mean_size": 73.1}, "RPBE against r²SCAN+rVV10": {"on_each_member's_sign": {"agree": 2, "disagree": 0}, "on_each_pair's_order": {"agree": 1, "disagree": 0}, "mean_difference": -0.825, "mean_absolute_difference_as_percent_of_the_mean_size": 32.6, "mean_absolute_difference_in_changes_between_members_as_percent_of_their_mean_size": 65.4}}}]}